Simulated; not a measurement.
{"formula": "Hf3Ga2Sb", "space_group": "Pbcm", "property": "Bader charges", "method": {"name": "r²SCAN, with Bader's analysis of the density", "program": "our DFT code", "known_error": "In our tests on over 100 crystals, our DFT code's and VASP's mean charges of an element differed by 0.01 e in the median, and by about 0.3 e at most, in perchlorates, where our DFT code's match a calculation with all the electrons."}, "notes": ["Sites are numbered by element in the order of the structure's list, and are given only where an element's atoms differ by 0.05 e or more.", "A Bader charge is not an oxidation state: in a salt it's usually smaller, and in an alloy it also counts how the atoms share the space.", "Our own script averages the atoms' charges, and gives any maximum of the density on a bond between two like atoms of a non-metal or metalloid to those atoms.", "Electrons between the atoms, as in an electride, count as an atom's unless the density has a maximum there.", "The values leave out spin–orbit coupling."], "structure": {"cell": {"a": 9.324, "b": 8.7, "c": 5.653}, "sites": [["Hf", "4c", 0.118, 0.25, 0], ["Hf", "4d", 0.1976, 0.619, 0.25], ["Hf", "4d", 0.3905, 0.0296, 0.25], ["Ga", "4c", 0.5723, 0.25, 0], ["Ga", "4d", 0.3557, 0.3566, 0.25], ["Sb", "4d", 0.0871, 0.9474, 0.25]], "relaxed_in": "r²SCAN", "starting_structure": "a calculated one from the Materials Cloud three-dimensional crystals database, as copied in the data set Massive Atomic Diversity"}, "values": {"mean_charges_e": {"Hf": 1.24, "Ga": -1.08, "Sb": -1.56}, "charges_of_unlike_sites_e": {"Hf1": 0.98, "Hf2": 1.35, "Hf3": 1.38, "Ga1": -0.99, "Ga2": -1.16}, "mean_basin_volumes_Å3": {"Hf": 15.8, "Ga": 19.7, "Sb": 27.8}}, "ground_state": {"method": "r²SCAN", "program": "our DFT code", "energy_above_hull_meV_per_atom": 0, "magnetic_order": "none"}, "run_times": {"this_property": ["Our DFT code, r²SCAN single point with Bader charges (24 atoms, 192 k-points): 54 s on 16 vCPUs (AMD EPYC)."]}}